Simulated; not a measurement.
{"formula": "Rb4OF2", "space_group": "Pbam", "property": "refractive index and optical absorption", "method": {"name": "r²SCAN+rVV10 by independent particles, moved to HSE06's gap, without excitons, local fields, phonons or spin–orbit coupling", "program": "dft", "known_error": "In our tests on 54 crystals with direct gaps over 1.2 eV, it missed the refractive index measured below the gap by 3% on average, while Abbe numbers were about a quarter too high, and absorption near the edge was often only half the measured."}, "notes": ["The onsets share the error of HSE06's gap. In our tests on 150 semiconductors to which it gave 1 to 4 eV, HSE06 missed the measured gap by 0.3 eV on average, and was up to about 1 eV too narrow in ionic ones.", "The remaining notes are on the crystal's structure and ground state.", "The gap in r²SCAN+rVV10 is typically 20 to 30% too narrow, by our tests."], "values": {"refractive_index_at_long_wavelengths": 1.61, "electronic_permittivity": 2.58, "refractive_index_at_589_nm": 1.65, "birefringence_at_long_wavelengths": 0.004, "birefringence_at_589_nm": 0.001, "abbe_number": 17, "onset_of_direct_absorption_at_1_per_μm_eV": 3.17, "onset_above_band_gap_eV": 0.21, "onset_of_direct_absorption_at_10_per_μm_eV": 4.18, "direct_absorption_at_589_nm_per_μm": 0, "efficiency_of_an_ideal_solar_cell_0.5_μm_thick_by_direct_absorption_percent": 2.8}, "structure": {"cell": {"a": 6.962, "b": 11.497, "c": 4.138}, "sites": [["Rb", "4g", 0.1416, 0.2137, 0], ["Rb", "4h", 0.2453, 0.9598, 0.5], ["O", "2a", 0, 0, 0], ["F", "4h", 0.0838, 0.6875, 0.5]], "relaxed_in": "r²SCAN+rVV10", "starting_structure": "a calculated one from the Alexandria database"}, "ground_state": {"method": "r²SCAN+rVV10", "program": "dft", "energy_above_hull_meV_per_atom": 15, "magnetic_order": "none"}, "notes_on_the_results": {"notes": ["Every transition is moved up by 1.01 eV, which makes the least direct gap 3.09 eV, as in HSE06. The band gap in HSE06 is 2.96 eV, and without phonons nothing is absorbed between the two.", "The transition across r²SCAN+rVV10's least direct gap, at Γ, is weak: its Kane energy 2|p|²/m is 0.36 eV, as a mean over polarisations (0.00 along a, 1.1 along b and 0.00 along c). No transition at that point up to 3.0 eV higher has a mean Kane energy of 1 eV.", "Some polarisation reaches 1 per μm at 3.11 eV, and at 3.22 eV all of them do, a spread of 0.11 eV. By axis, it is first reached at 3.22 eV along a, 3.11 eV along b and 3.19 eV along c.", "Up to 10 eV, the mean ε₂, smoothed by 0.1 eV, has peaks of 1.8 at 4.5 eV, 1.4 at 6.2 eV and 1.1 at 8.3 eV.", "Sunlight (AM1.5G) offers 2.1 mA/cm² above the band gap of 2.96 eV, of which a film 500 nm thick on a mirror, with no reflection at its front, absorbs 1.2 by direct transitions. With only the radiative loss of a perfect absorber with that gap, a film's efficiency would be 2.8%."]}, "run_times": {"this_property": ["HSE06 single point with band energies (14 atoms, 30 k-points, bands at 7 k-points): 9 s on 16 vCPUs (AMD EPYC).", "r²SCAN+rVV10 single point with independent-particle optics (14 atoms, 60 k-points, 30-point k-mesh for the optics, 118 bands, k·p interpolation between the k-points): 45 s on 4 vCPUs (Intel Xeon).", "r²SCAN+rVV10 single point with independent-particle optics (14 atoms, 60 k-points, 1 k-point for the optics, 25 empty bands): 30 s on 4 vCPUs (Intel Xeon).", "Together these used 7.4 vCPU-minutes."]}}